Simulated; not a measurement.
{"material": "amorphous SiO₂/largely crystalline HfO₂ with an oxide layer of 50% Ba and 50% In", "family": "dipole layers between amorphous silica and largely crystalline hafnia", "design": {"dopant": "In", "codopant": "Ba", "share": 50}, "added_cations_1e14_per_cm2": {"Ba": 3.63, "In": 3.63}, "method": "Learned potentials made this structure. NEP89 quenched the two films, and PET-MAD relaxed them, and then, with every mass set to 25 u, melted the middle of the stack at 5000 K, held it at 3200 K for 4.5 ps, cooled it to 1400 K in 9 ps and then to 100 K, and relaxed it. r²SCAN at 500 eV (PAW, Γ point, dipole correction) then relaxed it for up to 12 steps, towards 0.12 eV/Å. Atoms tagged 0 stayed where the potentials put them, and those tagged 2 moved as one body. The undoped stacks' and crystalline oxides' values were calculated beforehand in the DFT code, with the same PAW files. A threshold shift is the vacuum step of a blank, which is the same stack with a layer of HfO₂, less this stack's.", "check_against_measurements": "This method missed its check: for six elements, differences between mean shifts were 0.32 V off, where 0.25 was allowed and predicting no change gives 0.44. That supports a large change's direction, and not its size. The other quantities are unchecked. No measured shift was compared for Ba. No measured shift was compared for In.", "limits": "There is no silicon channel, gate metal or fixed charge, and the layer was put at the interface by hand. The potentials have no explicit long-range electrostatics. PET-MAD's energies favour large dipoles more than r²SCAN's do, so it probably exaggerates differences between layers. The slab's free faces can set its gap. The melt's height is fixed by an assumed volume for each oxide, which the added thickness mostly repeats.", "note": "This is one small glass. Its step scatters from glass to glass by 0.6 to 1.2 V, depending on the layer, so only the mean of many is a prediction. A state's shares are as the DFT code divides it among the atoms, and another division would give other shares.", "zero_of_the_shifts": "The blank only adds HfO₂ to HfO₂, which should shift nothing, yet its vacuum step lies 0.26 ± 0.05 V from that of the stack with no layer, for an unknown cause. So the zero of these shifts is unsure by about that much, and those from the blank were mostly more negative than the measured ones.", "threshold_shift_of_all_cells_V": {"mean": -0.942, "standard_error": 0.076, "cells": 127, "mean_from_the_stack_with_no_layer": -0.672}, "r2SCAN": {"vacuum_step_hafnia_less_silica_eV": 0.015, "slab_gap_eV": 3.243, "highest_filled_state_shares": {"Si": 0.0, "O": 0.95, "Hf": 0.05, "In": 0.0, "Ba": 0.0}, "lowest_empty_state_shares": {"Si": 0.03, "O": 0.55, "Hf": 0.06, "In": 0.33, "Ba": 0.02}, "threshold_shift_V": -2.157, "largest_force_left_eV_per_angstrom": 0.048, "dopants": {"Ba": {"effective_coordination_number": 5.77, "oxygen_bond_angstrom": 2.728, "share_of_its_oxygens_on_Si": 0.75, "share_of_its_oxygens_on_Hf": 0.33}, "In": {"effective_coordination_number": 4.72, "oxygen_bond_angstrom": 2.115, "share_of_its_oxygens_on_Si": 0.42, "share_of_its_oxygens_on_Hf": 0.63}}, "Si_O_Si_bridges": 43, "oxygens_on_one_Si": 11, "O_O_bonds": 0}, "structure_from_the_learned_potentials": {"cell_angstrom": [10.5, 10.5, 29.0], "elements": "Si Si O O O Si O Si Si O O Si O O Si O O O O O O Si O O Si Si Si Si O O O Si O O O O Si O Si O O O O O Si O O O Si O O Si O Si O O Si O O O Si O Si O O O O O Si O Si O Hf O Hf O O O O O O O O O Hf Hf Hf Hf O O O O O O O Hf Hf Hf O O O O O Hf Hf O O O O Hf O Hf O O O Hf O Hf Hf O Hf O O Hf O O O O Hf Hf Hf O Hf O O O O O Hf O Hf O O O O O O In Ba O O In O O Ba In O Ba O Ba O In", "tags": "110100111011100001001011010000100110001000000011011111000101111100111011111111111121212121222112112221222221222212122122121212212121112121111222111111111111111111", "positions_angstrom": [[0.489, 4.494, 14.922], [5.764, 7.548, 9.341], [6.332, 1.3, 5.008], [8.523, 4.015, 11.34], [5.314, 8.679, 8.215], [4.929, 1.329, 5.862], [6.471, 2.6, 10.4], [8.011, 3.014, 10.142], [9.575, 3.44, 12.608], [9.841, 3.925, 6.735], [9.582, 9.758, 13.245], [8.523, 0.411, 12.813], [5.204, 4.086, 12.297], [1.359, 10.039, 5.254], [8.41, 9.022, 7.202], [3.289, 8.158, 5.435], [5.456, 6.79, 6.231], [9.141, 1.823, 9.958], [3.045, 9.826, 7.448], [9.927, 9.384, 6.773], [4.541, 6.618, 9.853], [8.284, 3.799, 7.197], [1.441, 1.035, 10.207], [9.798, 5.352, 15.8], [10.483, 0.13, 5.9], [10.078, 8.419, 12.502], [7.74, 1.018, 5.782], [6.879, 6.454, 6.926], [4.402, 2.863, 5.942], [0.426, 1.409, 6.77], [2.794, 0.099, 12.14], [3.821, 6.833, 6.214], [3.861, 0.31, 5.171], [5.605, 1.486, 12.586], [1.2, 8.444, 12.375], [8.003, 7.577, 6.597], [0.567, 2.962, 7.161], [3.082, 6.84, 7.692], [0.269, 2.164, 10.152], [7.867, 2.301, 6.769], [8.279, 9.181, 8.794], [9.19, 0.723, 5.029], [6.716, 6.516, 8.545], [3.444, 5.372, 5.587], [4.472, 10.071, 8.221], [1.948, 3.514, 6.587], [4.841, 0.291, 14.863], [3.97, 10.466, 9.726], [2.856, 9.693, 5.817], [3.739, 8.256, 13.006], [0.357, 3.233, 11.348], [3.41, 5.809, 8.921], [6.66, 8.203, 10.532], [5.93, 1.196, 14.165], [8.104, 3.951, 8.788], [0.556, 2.949, 8.779], [3.469, 4.04, 6.537], [0.195, 4.539, 13.286], [7.447, 10.14, 6.564], [3.971, 6.708, 15.511], [5.257, 2.641, 11.526], [6.027, 2.596, 14.974], [2.484, 9.289, 13.061], [2.302, 9.651, 14.627], [3.98, 4.497, 8.042], [5.157, 0.792, 7.395], [2.217, 5.544, 9.93], [7.886, 10.355, 11.382], [2.996, 0.832, 10.725], [7.414, 4.981, 6.501], [8.051, 9.064, 10.408], [9.413, 8.301, 10.963], [5.75, 6.283, 16.656], [1.051, 4.821, 17.625], [7.358, 1.024, 19.85], [4.021, 7.305, 18.187], [9.267, 7.907, 16.651], [6.849, 4.588, 17.013], [5.811, 7.797, 20.292], [4.331, 4.842, 17.349], [0.719, 2.275, 18.32], [9.764, 2.692, 20.391], [2.409, 9.493, 23.984], [6.954, 7.133, 18.069], [2.407, 2.809, 22.458], [2.703, 5.907, 16.921], [5.906, 8.058, 22.464], [9.225, 9.2, 18.302], [4.157, 6.655, 21.978], [9.459, 5.106, 19.18], [9.409, 9.489, 23.988], [7.657, 9.177, 22.171], [2.406, 1.433, 23.93], [9.37, 7.64, 19.436], [4.193, 2.245, 18.197], [4.159, 0.144, 23.555], [10.151, 6.283, 17.733], [0.816, 3.932, 19.51], [2.408, 6.684, 23.933], [0.658, 9.176, 22.168], [0.66, 6.656, 21.977], [7.412, 10.018, 18.201], [0.657, 3.927, 22.165], [5.907, 2.81, 22.458], [7.658, 0.142, 23.556], [2.405, 4.242, 23.984], [7.656, 6.657, 21.977], [5.784, 5.11, 19.742], [4.156, 1.406, 21.974], [7.658, 5.393, 23.557], [0.66, 1.405, 21.972], [9.408, 2.809, 22.458], [2.519, 5.143, 19.686], [5.909, 4.238, 23.987], [5.658, 10.454, 19.94], [4.157, 5.393, 23.559], [7.659, 1.405, 21.973], [3.992, 1.159, 19.84], [0.658, 5.392, 23.556], [9.408, 6.68, 23.931], [0.528, 1.028, 19.868], [4.158, 3.927, 22.17], [2.633, 7.843, 20.365], [9.408, 8.059, 22.462], [2.303, 10.498, 20.076], [4.161, 9.179, 22.167], [9.408, 1.429, 23.926], [0.563, 2.968, 15.358], [2.409, 8.06, 22.461], [2.337, 8.884, 18.75], [0.658, 0.144, 23.554], [1.385, 7.377, 17.622], [4.064, 6.268, 19.98], [9.215, 0.059, 19.928], [5.907, 9.487, 23.992], [3.901, 9.957, 18.115], [9.408, 4.24, 23.985], [2.248, 2.572, 20.376], [5.714, 8.876, 18.478], [5.78, 2.487, 20.35], [5.725, 3.547, 18.423], [5.909, 1.427, 23.925], [7.658, 3.927, 22.168], [5.905, 6.678, 23.933], [7.318, 2.276, 18.362], [6.672, 6.191, 14.733], [8.479, 3.751, 13.846], [7.603, 6.246, 19.85], [2.496, 1.488, 16.26], [1.875, 5.321, 15.102], [0.604, 9.966, 18.218], [6.546, 4.28, 13.914], [3.791, 2.265, 10.895], [9.363, 1.764, 12.656], [3.045, 5.812, 12.694], [8.596, 6.899, 14.985], [5.777, 8.429, 16.413], [8.685, 2.718, 16.361], [7.443, 0.51, 14.023], [10.284, 5.667, 10.034], [9.538, 7.116, 13.228], [4.306, 8.784, 15.039]]}, "structure_after_r2SCAN": {"cell_angstrom": [10.5, 10.5, 29.0], "elements": "Si Si O O O Si O Si Si O O Si O O Si O O O O O O Si O O Si Si Si Si O O O Si O O O O Si O Si O O O O O Si O O O Si O O Si O Si O O Si O O O Si O Si O O O O O Si O Si O Hf O Hf O O O O O O O O O Hf Hf Hf Hf O O O O O O O Hf Hf Hf O O O O O Hf Hf O O O O Hf O Hf O O O Hf O Hf Hf O Hf O O Hf O O O O Hf Hf Hf O Hf O O O O O Hf O Hf O O O O O O In Ba O O In O O Ba In O Ba O Ba O In", "tags": "110100111011100001001011010000100110001000000011011111000101111100111011111111111121212121222112112221222221222212122122121212212121112121111222111111111111111111", "positions_angstrom": [[0.601, 4.104, 14.612], [5.74, 7.53, 9.331], [6.332, 1.3, 5.008], [8.516, 3.636, 11.333], [5.314, 8.679, 8.215], [4.929, 1.329, 5.862], [6.469, 2.358, 10.232], [8.009, 2.819, 10.022], [9.594, 3.02, 12.534], [9.841, 3.925, 6.735], [9.514, 9.368, 13.278], [8.579, 0.113, 12.808], [5.422, 3.74, 12.322], [1.359, 10.039, 5.254], [8.41, 9.022, 7.202], [3.289, 8.158, 5.435], [5.456, 6.79, 6.231], [9.147, 1.639, 9.747], [3.045, 9.826, 7.448], [9.927, 9.384, 6.773], [4.529, 6.587, 9.835], [8.284, 3.799, 7.197], [1.495, 0.87, 10.026], [9.894, 4.874, 15.521], [10.483, 0.13, 5.9], [10.117, 8.182, 12.376], [7.74, 1.018, 5.782], [6.879, 6.454, 6.926], [4.402, 2.863, 5.942], [0.426, 1.409, 6.77], [2.778, -0.084, 12.08], [3.821, 6.833, 6.214], [3.861, 0.31, 5.171], [5.69, 1.1, 12.396], [1.205, 8.298, 12.142], [8.003, 7.577, 6.597], [0.567, 2.962, 7.161], [3.082, 6.84, 7.692], [0.275, 1.955, 10.018], [7.867, 2.301, 6.769], [8.279, 9.181, 8.794], [9.19, 0.723, 5.029], [6.716, 6.516, 8.545], [3.444, 5.372, 5.587], [4.472, 10.071, 8.221], [1.948, 3.514, 6.587], [4.893, -0.306, 14.531], [4.027, 10.405, 9.73], [2.856, 9.693, 5.817], [3.764, 7.963, 12.731], [0.38, 2.883, 11.304], [3.392, 5.793, 8.916], [6.638, 8.137, 10.529], [5.91, 0.755, 13.983], [8.104, 3.951, 8.788], [0.556, 2.949, 8.779], [3.469, 4.04, 6.537], [0.079, 4.304, 13.067], [7.447, 10.14, 6.564], [4.081, 6.199, 15.21], [5.349, 2.371, 11.465], [5.681, 2.079, 14.871], [2.529, 9.0, 12.875], [2.343, 9.213, 14.467], [3.98, 4.497, 8.042], [5.157, 0.792, 7.395], [2.241, 5.453, 9.937], [7.916, 10.203, 11.368], [2.994, 0.717, 10.703], [7.414, 4.981, 6.501], [8.049, 8.947, 10.377], [9.391, 8.147, 10.873], [5.871, 5.769, 16.331], [1.116, 4.188, 17.212], [7.484, 0.416, 19.455], [4.256, 6.618, 17.807], [9.479, 7.387, 16.353], [6.99, 3.985, 16.419], [5.958, 7.101, 19.918], [4.496, 4.153, 16.784], [0.869, 1.638, 17.903], [9.923, 2.048, 19.977], [2.546, 8.792, 23.595], [7.175, 6.533, 17.702], [2.543, 2.107, 22.069], [2.846, 5.256, 16.659], [6.043, 7.356, 22.075], [9.356, 8.583, 18.025], [4.294, 5.953, 21.589], [9.572, 4.458, 18.79], [9.545, 8.788, 23.599], [7.793, 8.475, 21.782], [2.543, 0.731, 23.542], [9.522, 7.018, 19.157], [4.321, 1.597, 17.812], [4.296, -0.558, 23.166], [10.29, 5.723, 17.416], [0.98, 3.275, 19.086], [2.544, 5.982, 23.544], [0.794, 8.475, 21.779], [0.797, 5.954, 21.588], [7.558, 9.409, 17.874], [0.794, 3.225, 21.776], [6.044, 2.108, 22.069], [7.795, -0.559, 23.168], [2.541, 3.54, 23.596], [7.792, 5.955, 21.588], [5.934, 4.458, 19.187], [4.293, 0.704, 21.585], [7.794, 4.691, 23.168], [0.796, 0.703, 21.583], [9.544, 2.107, 22.069], [2.756, 4.485, 19.042], [6.045, 3.536, 23.598], [5.804, 9.807, 19.601], [4.293, 4.691, 23.17], [7.795, 0.703, 21.584], [4.144, 0.512, 19.459], [0.795, 4.691, 23.167], [9.544, 5.978, 23.542], [0.681, 0.38, 19.492], [4.294, 3.226, 21.781], [2.796, 7.157, 19.963], [9.544, 7.357, 22.073], [2.464, 9.854, 19.74], [4.297, 8.478, 21.778], [9.544, 0.727, 23.538], [0.778, 2.544, 14.862], [2.545, 7.358, 22.072], [2.476, 8.282, 18.403], [0.795, -0.558, 23.165], [1.549, 6.748, 17.34], [4.244, 5.62, 19.602], [9.346, -0.535, 19.592], [6.043, 8.785, 23.603], [4.054, 9.309, 17.76], [9.545, 3.538, 23.596], [2.38, 1.934, 19.972], [5.876, 8.265, 18.146], [5.914, 1.848, 19.931], [5.849, 2.884, 17.895], [6.045, 0.726, 23.536], [7.795, 3.226, 21.779], [6.041, 5.977, 23.544], [7.434, 1.637, 17.913], [6.786, 5.822, 14.424], [8.528, 3.155, 13.814], [7.762, 5.565, 19.474], [2.766, 1.082, 15.769], [1.975, 4.923, 14.791], [0.733, 9.331, 17.926], [6.634, 3.743, 14.136], [3.795, 2.138, 10.937], [9.558, 1.342, 12.571], [3.376, 5.439, 12.554], [8.71, 6.434, 14.7], [5.914, 7.896, 16.102], [9.128, 2.131, 16.203], [7.502, 0.29, 14.0], [10.326, 5.453, 10.449], [9.701, 6.768, 12.97], [4.337, 8.254, 14.825]]}, "run_times": ["melt and quench of 2 cells with the learned potential PET-MAD, 64 runs (162 atoms): 2,210 to 11,181 s each on 4 vCPUs (AMD EPYC, Intel Xeon).", "r²SCAN relaxation, 127 runs (162 atoms): 112 to 1,257 s each on 16 vCPUs (AMD EPYC, Intel Xeon).", "HSE06 single point, 4 runs (162 atoms): 539 to 985 s each on 16 vCPUs (AMD EPYC, Intel Xeon)."]}